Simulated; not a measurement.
{"formula": "BaIr2GaSi", "space_group": "P4/nmm", "property": "relaxed structure and formation energy", "method": {"name": "r²SCAN", "program": "our DFT code", "known_error": "On alloys and other crystals with few anions or none in our tests, it missed measured formation enthalpies by 0.05 eV per atom and volumes by 1.5% on average. Its competing phases and elements may have used any of our builds. Put on one zero, their energies agreed within 0.13 meV per atom in nine of ten, but about one magnetic run in fifty ended in another state."}, "notes": ["A learned potential took the relaxation's first steps, and DFT finished it. No distortion of lower symmetry was looked for, except any that an order of spins or orbitals brings, so the crystal may be unstable against one.", "The values with spin–orbit coupling rest on a further run, with no atom moved. All the others leave it out. In our tests on six compounds, our DFT code and VASP differed by 0.01 eV per atom on average in the coupling's effect on the formation energy.", "The hull is built from a list of measured and predicted phases of these elements, in the same method. Most of those were relaxed by a learned potential and then loosely by DFT, which in a few left the potential's cell as it was.", "In our tests the cohesive energies of 22 transition metals missed by 0.4 eV per atom on average, and a compound carries its elements' errors in proportion.", "The states at the Fermi level are averaged over about 0.1 eV.", "A label such as Ir1 counts that element's sites, in the structure's order.", "The formation energy is relative to bcc Ba, fcc Ir, α-Ga and diamond Si.", "Our list of phases has no other structure of this formula, so none was compared."], "values": {"formation_energy_eV_per_atom": -0.688, "energy_above_hull_meV_per_atom": 115, "cohesive_energy_eV_per_atom": 5.45, "band_gap_eV": 0.0, "states_at_fermi_level_per_eV_per_atom": 0.33, "unenhanced_sommerfeld_coefficient_mJ_per_K2_per_mol_of_atoms": 0.78, "density_g_per_cm3": 10.74, "volume_Å3_per_atom": 19.16, "magnetic_order": "none", "formation_energy_with_spin_orbit_eV_per_atom": -0.665, "band_gap_with_spin_orbit_eV": 0.0, "states_at_fermi_level_with_spin_orbit_per_eV_per_atom": 0.35, "dimensions_of_bonding": 3, "is_polar": false, "nearest_neighbours_Å": {"Ir–Si": 2.45, "Ir–Ga": 2.58, "Ba–Ir": 3.23}, "neighbours": {"Ba": "8 Ir (4 at 3.23 and 4 at 3.41 Å), 4 Si at 3.34 Å and 4 Ga at 3.38 Å [1 more Si at 3.87 Å]", "Ir1": "4 Si at 2.45 Å, 4 Ir at 3.01 Å and 4 Ba at 3.41 Å", "Ir2": "4 Ga at 2.58 Å, 1 Si at 2.62 Å and 4 Ba at 3.23 Å", "Ga": "4 Ir at 2.58 Å, 4 Ga at 3.01 Å and 4 Ba at 3.38 Å [distorted cuboctahedron]", "Si": "5 Ir (4 at 2.45 and 1 at 2.62 Å) and 4 Ba at 3.34 Å [1 more Ba at 3.87 Å]"}, "shortest_distances_of_other_pairs_Å": {"Si–Si": 3.86}, "lowest_mixture_of_other_formulas": [{"formula": "BaIr2Ga2", "space_group": "Fddd", "share_of_atoms": 0.5, "formation_energy_eV_per_atom": -0.648, "structure_is_from": "OQMD"}, {"formula": "BaIr2Si2", "space_group": "P2_1/c", "share_of_atoms": 0.5, "formation_energy_eV_per_atom": -0.958, "structure_is_from": "the Materials Project"}], "energy_above_that_mixture_meV_per_atom": 115}, "structure": {"origin_choice": 2, "cell": {"a": 4.255, "c": 10.585}, "sites": [["Ba", "2c", 0.25, 0.25, 0.2518], ["Ir", "2a", 0.75, 0.25, 0], ["Ir", "2c", 0.25, 0.25, 0.6383], ["Ga", "2b", 0.75, 0.25, 0.5], ["Si", "2c", 0.25, 0.25, 0.8859]], "relaxed_in": "r²SCAN", "before_relaxation": {"source": "a guess, made by putting other elements into a known structure and scaling its cell", "space_group": "P4/nmm", "origin_choice": 2, "cell": {"a": 4.301, "c": 10.407}, "sites": [["Ba", "2c", 0.25, 0.25, 0.2489], ["Ir", "2a", 0.75, 0.25, 0], ["Ir", "2c", 0.25, 0.25, 0.6422], ["Ga", "2b", 0.75, 0.25, 0.5], ["Si", "2c", 0.25, 0.25, 0.8798]]}}, "notes_on_the_results": {"notes": ["No lower state came from starting with parallel or opposed spins."]}, "run_times": {"relaxation_and_ground_state": ["The learned potential PET-MAD, first guess at the structure, which DFT may not use (10 atoms): 13 s on 4 vCPUs (AMD EPYC).", "Our DFT code, r²SCAN single point, 8 runs (10 atoms): from 8 s (192 k-points, light settings) to 20 s (192 k-points, spin-polarised, light settings) on 4 vCPUs (AMD EPYC), summing to 1.9 min.", "Our DFT code, r²SCAN single point, 4 runs (20 atoms, spin-polarised, light settings): from 12 s to 13 s (both of those: 96 k-points) on 16 vCPUs (AMD EPYC), summing to 50 s.", "Our DFT code, r²SCAN relaxation (10 atoms, 196 k-points, 5 steps): 18 s on 4 vCPUs (AMD EPYC).", "Our DFT code, r²SCAN single point with band energies (10 atoms, 256 k-points, bands at 115 k-points): 11 s on 16 vCPUs (AMD EPYC).", "Our DFT code, r²SCAN single point with density of states (10 atoms, 147 k-points, 1,176-point k-mesh for the density of states): 8 s on 16 vCPUs (AMD EPYC).", "Our DFT code, r²SCAN+SOC single point with density of states (10 atoms, 147 k-points, 1,176-point k-mesh for the density of states): 18 s on 16 vCPUs (AMD EPYC).", "Together these used 33 vCPU-minutes."]}}